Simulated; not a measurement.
{"material": "amorphous Al₆₂Ti₃₈ oxide", "family": "amorphous high-κ oxides", "design": {"base": "Al", "second": "Ti", "second_percent": 38, "third": null, "third_percent": 0, "fourth": null, "fourth_percent": 0, "nitrogen": 0}, "nominal_atomic_percent": {"Al": 23.05, "O": 62.83, "Ti": 14.13}, "method": "One cell of this glass, which learned potentials quenched from the melt and DFT then relaxed. One cell's values scatter about the glass's. Springs kept the hot anions from pairing. So fast a quench leaves more disorder than a real glass has, and the composition may really crystallise or unmix. VASP then calculated the cells in r²SCAN+rVV10 at one k-point, without spin. A learned potential proposes how the ions follow a strain or a field, and directions in which it slides are pinned. That can leave one cell's modulus a fifth too high. The moduli are Voigt's averages, an upper bound. Neighbours are counted within 1.32 times the cation's usual distance to its three nearest anions, and their means are over the cations. The mean bond length averages each kind of bond's median. The formation energy is from the elements' crystals and molecules, with no correction. The electrons' responses are plain r²SCAN's. The spectrum is of independent electrons on a finer mesh, with the empty bands raised by HSE06's shift. Tauc's line is fitted where α is 30,000 to 200,000 per cm, and no gap is given where it ends well below the cells' lowest transitions. The index is at 633 nm, from ε∞ in a finite field, with that spectrum's dispersion.", "check_against_measurements": {"summary": "Against measurements on dense films and bulk glasses of oxides and oxynitrides, this method's mean error, and its root-mean-square error in a change, were: density 1% low and 5% (45 cases); Young's modulus 18% low and 21% (29 cases); index 1% high and 3% (34 cases); dielectric constant κ 3% low and 37% (76 cases); Tauc gap 13% low and 23% (31 cases, and 1 with no value). Over amorphous materials of all sorts, they were 1% high and 2% for 50 bond lengths, and 1% high and 13% for 53 coordination numbers. No formation energy or thermal conductivity was compared.", "properties": {"density": {"bar": "met", "least_change_taken_as_resolved": "12%"}, "Young's modulus": {"bar": "missed, with an error in a change of 21% (23% among films), against a bar of 11% and 64% for predicting no change", "least_change_taken_as_resolved": "26%"}, "refractive index": {"bar": "missed, with an error in a change of 4.1% among films, against a bar of 3.5% and 19% for predicting no change", "least_change_taken_as_resolved": "7%"}, "dielectric constant κ": {"bar": "missed, with an error in a change of 37% (45% among films), against a bar of 15% and 90% for predicting no change", "least_change_taken_as_resolved": "57%"}, "Tauc gap": {"bar": "missed, with an error in a change of 23%, against a bar of 9% and 39% for predicting no change", "least_change_taken_as_resolved": "26%"}, "mean bond length": {"bar": "missed, with an error in a change of 2.7% among films, against a bar of 2% and 22% for predicting no change", "least_change_taken_as_resolved": "4%"}, "mean coordination number": {"bar": "missed, with an error in a change of 13% (15% among films), against a bar of 10% and 69% for predicting no change", "least_change_taken_as_resolved": "17%"}}}, "atoms_in_the_cell": {"Al": 24, "O": 64, "Ti": 14}, "density_g_per_cm3": 3.588, "youngs_modulus_gpa": 172.989, "mean_coordination": 5.132, "mean_bond_length_angstrom": 1.878, "formation_energy_ev_per_atom": -3.253, "bulk_modulus_gpa": 141.068, "shear_modulus_gpa": 66.759, "failures": [], "structure_from_the_learned_potential": {"cubic_cell_side_angstrom": 10.277, "positions_angstrom": {"Al": [[2.619, 4.162, 0.395], [0.417, 2.74, 3.691], [5.675, 9.673, 7.087], [9.826, 6.719, 7.133], [7.01, 7.779, 5.354], [3.606, 4.367, 2.938], [5.062, 5.937, 9.127], [6.461, 3.297, 10.23], [10.118, 9.942, 7.123], [1.477, 0.119, 4.143], [10.23, 5.354, 1.62], [0.642, 8.914, 1.633], [2.828, 0.534, 6.902], [0.851, 6.719, 9.743], [10.026, 3.464, 6.797], [8.627, 2.064, 8.85], [7.022, 5.062, 2.139], [8.808, 2.397, 1.609], [5.908, 4.507, 4.701], [5.038, 2.525, 7.463], [7.488, 4.416, 7.543], [7.992, 9.014, 8.477], [4.404, 6.912, 6.027], [7.144, 1.985, 5.837]], "O": [[0.112, 9.967, 5.371], [7.622, 8.666, 3.816], [3.639, 5.221, 6.25], [9.222, 9.308, 1.981], [7.198, 3.286, 1.658], [7.869, 8.053, 10.065], [5.914, 6.263, 5.346], [4.282, 8.138, 2.655], [7.653, 5.014, 3.881], [6.046, 3.792, 6.593], [5.206, 8.648, 5.566], [3.917, 10.223, 0.047], [3.162, 7.449, 4.868], [9.42, 6.252, 9.029], [0.646, 6.552, 5.626], [8.034, 0.63, 5.224], [1.279, 8.658, 3.31], [3.542, 4.838, 9.203], [9.873, 3.592, 4.994], [6.688, 6.895, 1.968], [4.284, 3.529, 4.446], [4.165, 7.021, 7.848], [2.875, 3.108, 1.892], [5.317, 5.045, 2.924], [9.617, 8.375, 7.725], [2.293, 2.389, 9.975], [1.356, 0.295, 7.855], [1.349, 0.087, 0.702], [2.815, 10.093, 5.3], [1.248, 6.504, 7.997], [5.023, 1.749, 1.489], [8.847, 0.332, 8.251], [6.597, 2.761, 4.332], [2.899, 0.375, 2.873], [8.262, 2.696, 6.995], [1.079, 5.033, 0.234], [2.227, 4.933, 3.982], [7.856, 3.797, 9.177], [6.412, 9.811, 1.414], [7.268, 1.583, 10.059], [8.529, 5.439, 1.152], [3.325, 5.543, 1.54], [9.085, 5.017, 6.872], [4.824, 7.361, 10.236], [1.811, 2.207, 4.657], [5.894, 1.134, 6.756], [6.194, 9.669, 8.886], [3.422, 2.228, 6.838], [2.193, 8.025, 9.7], [5.96, 5.056, 0.277], [6.691, 5.911, 8.289], [5.379, 0.311, 3.855], [9.648, 1.86, 0.176], [7.147, 8.671, 6.925], [5.194, 2.57, 9.177], [8.56, 6.949, 5.614], [10.042, 3.547, 2.265], [1.49, 4.075, 6.864], [3.954, 9.722, 7.681], [0.049, 2.504, 8.245], [10.222, 6.024, 3.27], [0.162, 1.022, 3.261], [8.053, 1.197, 2.712], [0.355, 7.274, 1.045]], "Ti": [[6.258, 1.59, 2.918], [7.872, 6.192, 9.848], [7.586, 8.537, 1.834], [3.731, 8.609, 9.251], [2.755, 3.542, 5.439], [2.561, 5.345, 7.687], [5.793, 0.526, 10.262], [9.191, 5.464, 4.708], [0.922, 1.355, 9.541], [4.115, 9.315, 4.104], [1.579, 6.816, 4.189], [8.94, 10.155, 3.964], [4.78, 6.715, 1.729], [3.087, 1.197, 1.314]]}}, "structure_relaxed_by_dft": {"cubic_cell_side_angstrom": 10.272, "positions_angstrom": {"Al": [[2.618, 4.145, 0.394], [0.412, 2.748, 3.68], [5.674, 9.673, 7.081], [9.828, 6.724, 7.127], [7.006, 7.779, 5.348], [3.607, 4.365, 2.939], [5.061, 5.942, 9.124], [6.457, 3.302, 10.229], [10.111, 9.944, 7.116], [1.478, 0.16, 4.143], [10.224, 5.353, 1.616], [0.658, 8.904, 1.633], [2.825, 0.536, 6.901], [0.862, 6.715, 9.73], [10.017, 3.454, 6.79], [8.629, 2.069, 8.852], [7.022, 5.061, 2.142], [8.79, 2.38, 1.607], [5.911, 4.507, 4.704], [5.022, 2.534, 7.466], [7.484, 4.417, 7.538], [7.983, 9.012, 8.47], [4.399, 6.912, 6.029], [7.14, 1.985, 5.849]], "O": [[0.105, 9.975, 5.361], [7.619, 8.656, 3.817], [3.64, 5.209, 6.255], [9.235, 9.289, 1.99], [7.193, 3.295, 1.66], [7.861, 8.036, 10.049], [5.906, 6.263, 5.336], [4.272, 8.139, 2.643], [7.655, 5.022, 3.875], [6.044, 3.791, 6.595], [5.194, 8.647, 5.568], [3.928, 10.212, 0.046], [3.164, 7.435, 4.86], [9.431, 6.248, 9.018], [0.654, 6.552, 5.616], [8.011, 0.633, 5.213], [1.301, 8.662, 3.311], [3.543, 4.842, 9.206], [9.861, 3.589, 4.988], [6.678, 6.885, 1.992], [4.287, 3.522, 4.45], [4.174, 7.025, 7.848], [2.882, 3.1, 1.896], [5.315, 5.033, 2.921], [9.616, 8.377, 7.725], [2.299, 2.379, 9.972], [1.353, 0.298, 7.848], [1.345, 0.081, 0.702], [2.809, 10.088, 5.302], [1.256, 6.497, 7.98], [5.03, 1.727, 1.49], [8.841, 0.338, 8.246], [6.618, 2.779, 4.348], [2.894, 0.375, 2.87], [8.259, 2.7, 7.007], [1.08, 5.02, 0.226], [2.222, 4.914, 3.983], [7.857, 3.807, 9.18], [6.409, 9.757, 1.393], [7.27, 1.592, 10.064], [8.521, 5.454, 1.153], [3.322, 5.539, 1.54], [9.091, 5.015, 6.868], [4.819, 7.363, 10.232], [1.8, 2.187, 4.646], [5.882, 1.144, 6.759], [6.2, 9.666, 8.878], [3.411, 2.228, 6.834], [2.182, 8.026, 9.68], [5.962, 5.066, 0.28], [6.689, 5.907, 8.284], [5.371, 0.308, 3.851], [9.647, 1.857, 0.178], [7.149, 8.673, 6.914], [5.193, 2.589, 9.178], [8.555, 6.942, 5.624], [10.023, 3.548, 2.257], [1.482, 4.07, 6.844], [3.954, 9.724, 7.681], [0.059, 2.507, 8.243], [10.218, 6.026, 3.268], [0.142, 1.033, 3.248], [8.02, 1.174, 2.688], [0.365, 7.261, 1.047]], "Ti": [[6.241, 1.602, 2.952], [7.88, 6.178, 9.833], [7.599, 8.511, 1.832], [3.733, 8.605, 9.241], [2.743, 3.544, 5.422], [2.555, 5.318, 7.683], [5.807, 0.512, 0.004], [9.19, 5.462, 4.714], [0.919, 1.342, 9.539], [4.089, 9.299, 4.098], [1.575, 6.829, 4.169], [8.927, 10.153, 3.957], [4.778, 6.714, 1.725], [3.094, 1.189, 1.304]]}}, "run_times": ["melt and quench on the learned potential PET-MAD-S 1.6, 6 runs (97 to 102 atoms): 4,388 to 8,433 s each on 4 vCPUs (AMD EPYC).", "r²SCAN+rVV10 relaxation in VASP, 6 runs (97 to 102 atoms): 539 to 3,063 s each on 16 vCPUs (AMD EPYC, Intel Xeon).", "r²SCAN response to a field in VASP, 4 runs (97 to 102 atoms): 695 to 1,581 s each on 16 vCPUs (AMD EPYC, Intel Xeon).", "r²SCAN+rVV10 force constants in VASP, 4 runs (97 to 102 atoms): 549 to 1,720 s each on 16 vCPUs (AMD EPYC, Intel Xeon).", "r²SCAN+rVV10 elastic constants in VASP, 6 runs (97 to 102 atoms): 655 to 1,720 s each on 16 vCPUs (AMD EPYC, Intel Xeon).", "HSE06 levels in VASP, 4 runs (97 to 102 atoms): 149 to 218 s each on 16 vCPUs (AMD EPYC, Intel Xeon).", "r²SCAN optical spectrum in VASP, 4 runs (97 to 102 atoms): 309 to 739 s each on 16 vCPUs (AMD EPYC, Intel Xeon)."]}